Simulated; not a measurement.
{"formula": "SrRuO4F", "space_group": "C2/m", "property": "magnetic ground state among collinear orders", "method": {"name": "r²SCAN", "program": "dft", "known_error": "On insulators without a U in our tests, it told rightly whether a magnet has a net moment or is an antiferromagnet in 124 of 135, missed measured ordered moments by 0.4 μB on average, and gave an order to 9 of 22 that really have none. Its competing phases and elements may have used any of our builds. Put on one zero, their energies agreed within 0.13 meV per atom in nine of ten, but about one magnetic run in fifty ended in another state."}, "notes": ["The moments are spins alone, and a site's is that within a sphere whose radius is about 0.4 of its atom's shortest bond. That holds only a third to three quarters of a 4d or 5d ion's spin.", "A label such as O2 counts that element's sites, in the structure's order."], "caution": "Some of these results are doubtful; see the notes after them.", "structure": {"cell": {"a": 8.531, "b": 7.898, "c": 7.286, "beta": 99.05}, "sites": [["Sr", "4i", 0.1995, 0, 0.1509], ["Ru", "4i", 0.3238, 0, 0.7306], ["O", "4i", 0.2156, 0, 0.5131], ["O", "4i", 0.4826, 0, 0.3159], ["O", "8j", 0.1681, 0.3215, 0.128], ["F", "4i", 0.0748, 0, 0.8254]], "relaxed_in": "r²SCAN", "starting_structure": "a calculated one from the Alexandria database"}, "values": {"magnetic_order": "antiferromagnetic", "kind_of_order_is_decided_in_this_method": true, "net_moment_μB_per_formula_unit": 0.0, "site_moments_μB": {"Ru": [0.36, -0.36], "O2": [0.15, -0.15], "O3": [0.1, -0.1]}, "list_of_orders": [{"order": "parallel spins", "energy_meV_per_magnetic_atom": 0}, {"order": "spins opposed in none of the Ru–Ru pairs at 4.34 Å, none at 4.89 Å and half at 5.31 Å", "energy_meV_per_magnetic_atom": 1.5}, {"order": "spins opposed in none of the Ru–Ru pairs at 4.34 Å, none at 4.89 Å and all at 5.31 Å", "energy_meV_per_magnetic_atom": 2.5}, {"order": "spins opposed in half of the Ru–Ru pairs at 4.34 Å, half at 4.89 Å and 1/4 at 5.31 Å", "energy_meV_per_magnetic_atom": 15.6}, {"order": "the ground state's order (spins opposed in all of the Ru–Ru pairs at 4.34 Å, all at 4.89 Å and none at 5.31 Å)", "energy_meV_per_magnetic_atom": 30}]}, "ground_state": {"method": "r²SCAN", "program": "dft", "energy_above_hull_meV_per_atom": 147}, "notes_on_the_results": {"notes": ["By their coarse meshes of k-points, the list's energies can be several meV off.", "The crystal's relaxation moved far from the starting structure.", "Spins are opposed in all of the Ru–Ru pairs at 4.55 Å and in all at 4.85 Å. The spins form alternating (011) layers, 2.7 Å apart.", "This is the lowest state found from 19 collinear starts. The list's distances and energies, per Ru, are from rougher runs with fewer k-points, on the structure relaxed from parallel spins. With the two compared states relaxed and with the full k-points, this state lies 9.9 meV per Ru below parallel spins. The list leaves out further states, from +31 up. In the list, the states at 0 and +1.5 are metals.", "This order ends lower than in the list, after a relaxation that strains the crystal by up to 1.4% and shifts atoms by up to 0.09 Å.", "Without a U, the gap in r²SCAN of a compound with moments on an open d shell can be several times too narrow.", "The ground state leaves out spin–orbit coupling, which is strong on Ru, and can change or remove the moments, and with them the order and any gap."]}}